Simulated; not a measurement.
{"formula": "FeNi3", "space_group": "Pm-3m", "property": "relaxed structure and ground state", "method": {"name": "r²SCAN", "program": "dft", "in_general": "The crystal is relaxed with density functional theory in a plane-wave PAW code, using r²SCAN, a meta-GGA functional, with spin. DFT starts from a learned potential's guess (PET-MAD or PET-OMat) where that lies near the starting structure, and from the starting structure too where the guess goes far. A few collinear magnetic orders are tried wherever a moment survives, and the relaxation keeps the starting symmetry unless such an order lowers it. All this is at 0 K, for perfectly ordered crystals, without zero-point energy, spin–orbit coupling, a Hubbard U or long-range dispersion forces.", "caveats": ["In our tests r²SCAN made most magnetic metals' net moments too large, a few by over half. A weak moment can be several times too large, and even a large one may not be real.", "r²SCAN puts the magnetic metals Cr, Fe and Co too low in energy beside many of their compounds, so one that has been made can seem unstable, most of all where that element is among its competing phases. In our tests, the formation energies of CoSb, Co₂P, Zr₂Co, HfCo₂, FeGe, FeSi and Cr₃Si lay about 0.1 to 0.2 eV per atom above measured ones, but those of Pt's alloys with Cr or Fe (CrPt₃, FePt, FePt₃ and Fe₃Pt) lay about as far below."]}, "notes": ["r²SCAN puts the magnetic metals Cr, Fe and Co too low in energy beside many of their compounds, so one that has been made can seem unstable, most of all where that element is among its competing phases. In our tests, the formation energies of CoSb, Co₂P, Zr₂Co, HfCo₂, FeGe, FeSi and Cr₃Si lay about 0.1 to 0.2 eV per atom above measured ones, but those of Pt's alloys with Cr or Fe (CrPt₃, FePt, FePt₃ and Fe₃Pt) lay about as far below.", "In our tests r²SCAN made most magnetic metals' net moments too large, a few by over half. A weak moment can be several times too large, and even a large one may not be real."], "structure": {"cell": {"a": 3.514}, "sites": [["Fe", "1a", 0, 0, 0], ["Ni", "3c", 0, 0.5, 0.5]], "relaxed_in": "r²SCAN", "starting_structure": "a measured one from the Crystallography Open Database", "before_relaxation": {"space_group": "Pm-3m", "cell": {"a": 3.545}, "sites": [["Fe", "1a", 0, 0, 0], ["Ni", "3c", 0, 0.5, 0.5]]}}, "values": {"volume_Å3_per_atom": 10.85, "density_g_per_cm3": 8.87, "formation_energy_eV_per_atom": -0.13, "cohesive_energy_eV_per_atom": 4.79, "band_gap_eV": 0.0, "magnetic_order": "ferromagnetic", "net_spin_moment_μB_per_formula_unit": 5.31, "largest_atomic_spin_moment_μB": 3.19}, "measured": ["Measured at an unlisted temperature: a = 3.545 Å (Ahmed and Bevan, Mineralogical Magazine, 1981; COD 9013941). The relaxed volume is 2.6% smaller."], "notes_on_the_results": {"notes": ["Relaxed FeNi₃: space group Pm-3m, 4 atoms in the primitive cell, 10.85 Å³ per atom, 8.87 g/cm³", "Neighbours: Fe has 12 Ni at 2.48 Å [cuboctahedron]. Ni has 4 Fe at 2.48 Å and 8 Ni at 2.48 Å [cuboctahedron]. The shortest Fe–Fe distance is 3.51 Å.", "Formation energy: −0.130 eV per atom, from ferromagnetic bcc Fe (space group Im-3m) and ferromagnetic fcc Ni (space group Fm-3m).", "Magnetism: ferromagnetic, with a net moment of 5.31 μB per formula unit (μ₀M = 1.425 T). The moments within atomic spheres, whose radii are about 0.4 of each atom's shortest bond and so grow with it, are Fe 3.19, Ni 0.81 μB.", "This is the lowest state found from seven collinear starts. On the structure relaxed from parallel spins, rougher runs with fewer k-points give the states these energies in meV per Fe or Ni atom, by the share of Fe–Fe pairs that are opposed: parallel, 0; 1/6 at 3.51 Å, +61; 1/3 at 3.51 Å, +111; 2/3 at 3.51 Å, +126; all at 3.51 Å, +142. With each relaxed and with the full k-points, the best other state of short period lies 111 meV per Fe or Ni atom higher. An order that turns over less often, as with two layers up and two down, or unevenly, as with one spin in four, lies closer to parallel spins, at +61 meV per Fe or Ni atom in the rougher runs, but isn't counted as the best other state. The list leaves out the state without moments, which lies at +531.", "Band gap (r²SCAN): none, so it is a metal. The density of states at the Fermi level, averaged over about 0.1 eV, is 0.61 per eV per atom. Its spin polarisation is 58%, in favour of the minority spin."]}, "run_times": {"this_calculation": ["r²SCAN single point, 11 runs: from 4 s (4 atoms, 256 k-points, spin-polarised) to 72 s (16 atoms, 256 k-points, spin-polarised, light settings) on 4 vCPUs, summing to 3.3 min.", "r²SCAN relaxation (4 atoms, 864 k-points, spin-polarised, 4 steps): 40 s on 4 vCPUs (Intel Xeon).", "r²SCAN relaxation, 3 runs (spin-polarised): from 34 s to 50 s (both of those: 8 atoms, 432 k-points, 5 steps) on 16 vCPUs (Intel Xeon), summing to 2.0 min.", "r²SCAN single point with band energies (4 atoms, 5,324 k-points, bands at 176 k-points, spin-polarised): 38 s on 4 vCPUs (Intel Xeon).", "Together these used 51 vCPU-minutes."]}}